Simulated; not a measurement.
{"formula": "CuAl2O4", "space_group": "Fd-3m", "property": "relaxed structure and ground state", "method": {"name": "AM05", "program": "VASP 6.6.1", "in_general": "The crystal is relaxed with density functional theory in VASP, a plane-wave PAW code, using AM05, a GGA functional, with spin. DFT starts from a learned potential's guess (PET-MAD or PET-OMat) where that lies near the starting structure, and from the starting structure too where the guess goes far. A few collinear magnetic orders are tried wherever a moment survives, and the relaxation keeps the starting symmetry unless such an order lowers it. All this is at 0 K, for perfectly ordered crystals, without zero-point energy, spin–orbit coupling, a Hubbard U or long-range dispersion forces. VASP gives the energies, forces and stresses, and our own optimiser moves the atoms and the cell, with the stress corrected for the finite cutoff.", "caveats": ["The ground state's runs didn't search the filling of the open d or f shell, so a state of lower energy, perhaps with a gap, may have been missed.", "It is calculated as a normal spinel, with all the Cu on the tetrahedral sites. Real samples are partly inverted."]}, "structure": {"origin_choice": 2, "cell": {"a": 8.088}, "sites": [["Cu", "8a", 0.125, 0.125, 0.125], ["Al", "16d", 0.5, 0.5, 0.5], ["O", "32e", 0.2642, 0.2642, 0.2642]], "relaxed_in": "AM05", "starting_structure": "a calculated one from the Materials Project", "before_relaxation": {"space_group": "Fd-3m", "origin_choice": 2, "cell": {"a": 8.062}, "sites": [["Cu", "8a", 0.125, 0.125, 0.125], ["Al", "16d", 0.5, 0.5, 0.5], ["O", "32e", 0.2645, 0.2645, 0.2645]]}}, "values": {"volume_Å3_per_atom": 9.45, "density_g_per_cm3": 4.56, "band_gap_eV": 0.0, "magnetic_order": "ferromagnetic", "net_spin_moment_μB_per_formula_unit": 1.0, "largest_atomic_spin_moment_μB": 0.62}, "notes_on_the_results": {"notes": ["Relaxed CuAl₂O₄: space group Fd-3m, 14 atoms in the primitive cell, 9.45 Å³ per atom, 4.56 g/cm³", "Neighbours: Cu has 4 O at 1.95 Å [CuO₄ tetrahedron]. Al has 6 O at 1.91 Å [AlO₆ octahedron, angles 83 to 97°]. O has 3 Al at 1.91 Å and 1 Cu at 1.95 Å. The shortest Al–Al distance is 2.86 Å, Cu–Al 3.35 Å and Cu–Cu 3.50 Å.", "Elemental O couldn't be calculated in AM05, so there is no formation energy.", "Magnetism: ferromagnetic, with a net moment of 1.00 μB per formula unit (μ₀M = 0.176 T). The moments within atomic spheres, whose radii are about 0.4 of each atom's shortest bond and so grow with it, are Cu 0.62, O 0.08 μB.", "This is the lowest state found from 15 collinear starts. On the structure relaxed from parallel spins, rougher runs with fewer k-points give the states these energies in meV per Cu, by the share of Cu–Cu pairs that are opposed: parallel, 0; all at 3.50 Å and all at 6.71 Å, +14.4; 1/4 at 3.50 Å and 7/12 at 6.71 Å, +27; 1/4 at 3.50 Å and 3/4 at 6.71 Å, +31. With the full k-points, and relaxed only where that promised a gain, the best other state lies 17.2 meV per Cu higher. The list leaves out further states, from +38 up.", "Band gap (AM05): none, so it is a metal. The density of states at the Fermi level, averaged over about 0.1 eV, is 0.71 per eV per atom. Its spin polarisation is 100%, in favour of the minority spin. It is a half-metal: the majority spin has a gap of 3.67 eV, with the Fermi level 0.16 eV above the gap's lower edge."]}, "run_times": {"this_calculation": ["VASP, AM05 single point, 16 runs (14 atoms): from 16 s (5×5×5 k-mesh, light settings) to 93 s (7×7×7 k-mesh, spin-polarised) on 16 vCPUs, summing to 9.9 min.", "VASP, AM05 single point, 4 runs (spin-polarised, light settings): from 83 s (28 atoms, 64 k-points) to 4.5 min (56 atoms, 32 k-points) on 32 vCPUs (Intel Xeon), summing to 8.8 min.", "The learned potential PET-OMat, finite-difference Hessian to precondition DFT's relaxation (14 atoms): 11 s on 4 vCPUs (AMD EPYC).", "VASP, AM05 relaxation (14 atoms, 6×6×6 k-mesh, spin-polarised, 3 steps): 1.7 min on 16 vCPUs (AMD EPYC).", "VASP, AM05 single point with band energies (14 atoms, 7×7×7 k-mesh, bands at 56 k-points, spin-polarised): 2.6 min on 16 vCPUs (AMD EPYC).", "Together these used 8.5 vCPU-hours."]}}